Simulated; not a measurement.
{"formula": "V6CoSn", "space_group": "Pm-3", "property": "relaxed structure and formation energy", "method": {"name": "r²SCAN", "program": "dft", "known_error": "On magnetic metals in our tests, it missed measured formation enthalpies by 0.08 eV per atom and volumes by 2% on average. Its competing phases and elements may have used any of our builds. Put on one zero, their energies agreed within 0.13 meV per atom in nine of ten, but about one magnetic run in fifty ended in another state."}, "notes": ["A learned potential took the relaxation's first steps, and DFT finished it. No distortion of lower symmetry was looked for, except any that an order of spins or orbitals brings, so the crystal may be unstable against one.", "The values with spin–orbit coupling rest on a further run, with no atom moved and the spins started along c. All the others leave it out.", "The hull is built from a list of measured and predicted phases of these elements, in the same method. Most of those were relaxed by a learned potential and then loosely by DFT, which in a few left the potential's cell as it was.", "In our tests the cohesive energies of 22 transition metals missed by 0.4 eV per atom on average, and a compound carries its elements' errors in proportion.", "The states at the Fermi level are averaged over about 0.1 eV.", "Our list of phases has no other structure of this formula, so none was compared.", "r²SCAN puts the magnetic metals Cr, Fe and Co too low in energy beside many of their compounds, so one that has been made can seem unstable, most of all where that element is among its competing phases. In our tests, the formation energies of CoSb, Co₂P, Zr₂Co, HfCo₂, FeGe, FeSi and Cr₃Si lay about 0.1 to 0.2 eV per atom above measured ones, but those of Pt's alloys with Cr or Fe (CrPt₃, FePt, FePt₃ and Fe₃Pt) lay about as far below. r²SCAN puts grey tin, the reference for Sn, about 0.1 eV per atom too far below white tin, the metal (against the real difference in Mehl et al., arXiv:2010.07168). So a metal's formation energy can be about 0.1 eV too high for each Sn atom, as our fit to measured intermetallics also finds, with a wide scatter. That changes its energy above the hull only where elemental Sn is a competing phase.", "r²SCAN can give a metal moments that are too large, or that the real one lacks, and can choose the wrong order."], "caution": "Some of these results are doubtful; see the notes after them.", "values": {"formation_energy_eV_per_atom": -0.043, "energy_above_hull_meV_per_atom": 110, "cohesive_energy_eV_per_atom": 4.55, "band_gap_eV": 0.0, "states_at_fermi_level_per_eV_per_atom": 1.1, "unenhanced_sommerfeld_coefficient_mJ_per_K2_per_mol_of_atoms": 2.6, "density_g_per_cm3": 7.28, "volume_Å3_per_atom": 13.79, "magnetic_order": "antiferromagnetic", "kind_of_order_is_decided_in_this_method": true, "net_moment_μB_per_formula_unit": 0.0, "formation_energy_with_spin_orbit_eV_per_atom": -0.044, "band_gap_with_spin_orbit_eV": 0.0, "states_at_fermi_level_with_spin_orbit_per_eV_per_atom": 1.15, "dimensions_of_bonding": 3, "is_polar": false, "nearest_neighbours_Å": {"V–V": 2.25, "V–Co": 2.65, "V–Sn": 2.72}, "neighbours": {"V": "10 V (1 at 2.25, 1 at 2.55 and 8 at 2.94 Å), 2 Co at 2.65 Å and 2 Sn at 2.72 Å", "Co": "12 V at 2.65 Å [distorted icosahedron]", "Sn": "12 V at 2.72 Å [icosahedron]"}, "lowest_mixture_of_other_formulas": [{"formula": "V3Co", "space_group": "Pm-3n", "share_of_atoms": 0.5, "formation_energy_eV_per_atom": -0.16, "structure_is_from": "the Materials Project"}, {"formula": "V3Sn", "space_group": "Pm-3n", "share_of_atoms": 0.5, "formation_energy_eV_per_atom": -0.147, "structure_is_from": "the Materials Project"}], "energy_above_that_mixture_meV_per_atom": 110}, "structure": {"cell": {"a": 4.796}, "sites": [["V", "6f", 0.2343, 0, 0.5], ["Co", "1a", 0, 0, 0], ["Sn", "1b", 0.5, 0.5, 0.5]], "relaxed_in": "r²SCAN", "before_relaxation": {"source": "a calculated one from the Open Quantum Materials Database", "space_group": "Pm-3", "cell": {"a": 4.789}, "sites": [["V", "6f", 0.2305, 0, 0.5], ["Co", "1a", 0, 0, 0], ["Sn", "1b", 0.5, 0.5, 0.5]]}}, "notes_on_the_results": {"notes": ["The formation energy is relative to bcc V, ferromagnetic fcc Co (lower in r²SCAN than its usual form) and grey Sn.", "In its magnetic order, a distortion strains the crystal by up to 0.5% and shifts atoms by up to 0.01 Å, which is averaged out in the structure that is given."]}, "run_times": {"relaxation_and_ground_state": ["The learned potential PET-OMat, first guess at the structure, which DFT may not use (8 atoms): 9 s on 4 vCPUs (Intel Xeon).", "r²SCAN single point, 11 runs (8 atoms): from 5 s (432 k-points, light settings) to 74 s (432 k-points, spin-polarised, light settings) on 4 vCPUs, summing to 5.9 min.", "r²SCAN single point, 7 runs (spin-polarised): from 8 s (16 atoms, 6×6×6 k-mesh, light settings) to 33 s (16 atoms, 432 k-points) on 16 vCPUs, summing to 2.0 min.", "r²SCAN relaxation, 2 runs (spin-polarised): 11 s (8 atoms, 432 k-points, 6 steps) and 80 s (16 atoms, 180 k-points, 5 steps) on 16 vCPUs.", "r²SCAN single point with band energies (16 atoms, 432 k-points, bands at 195 k-points, spin-polarised): 66 s on 16 vCPUs (AMD EPYC).", "r²SCAN single point with density of states (16 atoms, 108 k-points, 864-point k-mesh for the density of states, spin-polarised): 40 s on 16 vCPUs (AMD EPYC).", "r²SCAN+SOC single point with density of states (16 atoms, 108 k-points, 864-point k-mesh for the density of states): 1.7 min on 16 vCPUs (Intel Xeon).", "Together these used 2.3 vCPU-hours."]}}